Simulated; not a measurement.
{"formula": "FeV2O6", "space_group": "P2_1/c", "property": "Bader charges", "method": {"name": "r²SCAN+U (U = 2.5 eV on Fe and 1 eV on V), with Bader's analysis of the density", "program": "our DFT code", "known_error": "In our tests on over 100 crystals, our DFT code's and VASP's mean charges of an element differed by 0.01 e in the median, and by about 0.3 e at most, in perchlorates, where our DFT code's match a calculation with all the electrons."}, "notes": ["Sites are numbered by element in the order of the structure's list, and are given only where an element's atoms differ by 0.05 e or more.", "A Bader charge is not an oxidation state: in a salt it's usually smaller, and in an alloy it also counts how the atoms share the space.", "Our own script averages the atoms' charges, and gives any maximum of the density on a bond between two like atoms of a non-metal or metalloid to those atoms.", "The remaining notes are on the crystal's structure and ground state.", "In our tests on oxides, the gap in r²SCAN with a U missed measured ones by 0.5 eV on average, and was about as often too wide as too narrow.", "r²SCAN+U can choose the wrong magnetic order, or give one to a crystal that really has none.", "With a U, an order of the d orbitals can distort a crystal far more than it really does."], "structure": {"cell": {"a": 4.836, "b": 13.451, "c": 5.494, "beta": 91.09}, "sites": [["Fe", "4e", 0.2428, 0.0008, 0.3136], ["V", "4e", 0.2361, 0.6629, 0.3317], ["V", "4e", 0.2731, 0.1642, 0.8213], ["O", "4e", 0.0572, 0.5954, 0.6022], ["O", "4e", 0.0913, 0.2496, 0.6419], ["O", "4e", 0.0985, 0.5796, 0.1215], ["O", "4e", 0.4087, 0.0808, 0.6209], ["O", "4e", 0.4175, 0.7403, 0.619], ["O", "4e", 0.4231, 0.0943, 0.1109]], "relaxed_in": "r²SCAN+U (U = 2.5 eV on Fe and 1 eV on V)", "starting_structure": "a guess, made by putting other elements into a known structure and scaling its cell"}, "values": {"mean_charges_e": {"Fe": 1.97, "V": 2.31, "O": -1.1}, "charges_of_unlike_sites_e": {"V1": 2.24, "V2": 2.37, "O1": -1.14, "O2": -1.05, "O3": -1.09, "O4": -1.05, "O5": -1.11, "O6": -1.14}, "mean_basin_volumes_Å3": {"Fe": 7.6, "V": 6.6, "O": 11.4}}, "ground_state": {"method": "r²SCAN+U", "program": "our DFT code", "energy_above_hull_meV_per_atom": 25, "magnetic_order": "antiferromagnetic"}, "notes_on_the_results": {"notes": ["The remaining notes are on the crystal's structure and ground state.", "The crystal's relaxation began in space group Pbcn with 36 atoms in the primitive cell, and didn't keep that symmetry.", "Another structure of this formula, one from the Materials Project in space group C2/c, lies 10 meV per atom below the crystal."]}, "run_times": {"this_property": ["Our DFT code, r²SCAN+U single point with Bader charges (72 atoms, 60 k-points, spin-polarised): 7.6 min on 16 vCPUs (Intel Xeon)."]}}